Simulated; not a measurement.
{"formula": "Sc2Ti3Ge4", "space_group": "P2_1/c", "property": "orbital make-up of the electronic states", "method": {"name": "r²SCAN, with Löwdin's projections of the states", "program": "our DFT code", "known_error": "In our tests on 61 crystals, our DFT code and VASP agreed within 0.05 eV on a centre and 1 point on a share nine times in ten, but another choice of orbitals often changes a share by 10 to 60% of itself, and typically moves a centre by 0.1 eV, or by 0.3 for an early metal's d and 0.7 for a metal's p."}, "notes": ["Our DFT code projects the states on free atoms' orbitals, made orthogonal by Löwdin's method, and our own script averages over energy, so counts and shares are approximate.", "A shell's centre is the mean energy of the middle 80% of its filled states, over all its element's atoms, and its marks are the means around their 10% and 90% points. Its count includes its share of the bonds, so a formally empty shell has one too.", "Energies are from the Fermi level, and states are counted down to −17 eV. A shell may have gaps between its marks, so its centre is a mean and needn't be a level. Weight in a distant band can pull a mark far out, and the centre too.", "Densities of states are of both spins, and are converged to about 5%, except beside narrow peaks and in dips. Those at the Fermi level are averaged over about 0.1 eV, so beside a steep edge they take in its tail.", "The rest of the states lies in shells that aren't named, such as most elements' outer s, or in no orbital, as between the atoms. Most metals' empty p shells aren't projected on, so their neighbours' counts and shares take in part of that weight.", "The d shell of Sc is wide enough to take in part of the neighbours' states, so its weight in the filled states and at the Fermi level can be too high."], "caution": "The crystal's structure or ground state is in some doubt; see the notes after the results.", "values": {"filled_shells": {"Sc 3d": {"electrons_per_atom": 1.9, "centre_eV": -1.89, "lower_mark_eV": -6.2, "upper_mark_eV": -0.3}, "Ti 3d": {"electrons_per_atom": 2.9, "centre_eV": -1.64, "lower_mark_eV": -4.9, "upper_mark_eV": -0.3}, "Ge 4s": {"electrons_per_atom": 1.4, "centre_eV": -8.97, "lower_mark_eV": -10.6, "upper_mark_eV": -6.1}, "Ge 4p": {"electrons_per_atom": 3.2, "centre_eV": -2.92, "lower_mark_eV": -5.6, "upper_mark_eV": -1.3}}, "states_at_the_fermi_level_per_eV_per_atom": 0.64, "mean_states_per_eV_per_atom_in_ranges_from_the_fermi_level": {"−1.5 to 0 eV": 0.59, "−0.3 to 0 eV": 0.58, "0 to 0.3 eV": 0.63, "0 to 1.5 eV": 0.59}, "shares_at_the_fermi_level_percent": {"Ti 3d": 62, "Sc 3d": 25, "Ge 4p": 7, "Ge 4s": 1, "the rest": 5}, "states_at_the_fermi_level_per_eV_per_atom_of_its_element": {"Sc 3d": 0.73, "Ti 3d": 1.18, "Ge 4s": 0.007, "Ge 4p": 0.1}}, "structure": {"cell": {"a": 6.981, "b": 6.984, "c": 6.785, "beta": 109.83}, "sites": [["Sc", "4e", 0.3106, 0.1733, 0.44], ["Ti", "2a", 0, 0, 0], ["Ti", "4e", 0.2476, 0.6748, 0.2543], ["Ge", "4e", 0.0113, 0.1328, 0.6375], ["Ge", "4e", 0.4185, 0.5362, 0.6514]], "relaxed_in": "r²SCAN", "starting_structure": "a calculated one from the Alexandria database"}, "ground_state": {"method": "r²SCAN", "program": "our DFT code", "energy_above_hull_meV_per_atom": 0, "magnetic_order": "ferromagnetic"}, "notes_on_the_results": {"notes": ["Within 1.5 eV of the Fermi level the density of states, per eV and atom and averaged over about 0.1 eV, is highest (0.95) at the upper end of that range. Within 1.5 eV of the Fermi level it is lowest (0.39) at +0.90 eV.", "The remaining notes are on the crystal's structure and ground state.", "DFT often gives a metal weak moments that the real one lacks, so this one's may not be real."]}, "run_times": {"this_property": ["Our DFT code, r²SCAN single point with density of states (18 atoms, 180 k-points, 1,100-point k-mesh for the density of states, spin-polarised): 3.7 min on 16 vCPUs (AMD EPYC)."]}}